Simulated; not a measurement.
{"formula": "Ca2Au4SnGe3", "space_group": "P-4m2", "property": "Mössbauer parameters", "of": {"nucleus": "197Au"}, "method": {"name": "r²SCAN", "program": "dft", "known_error": "Those of linear gold(I) were 11 to 38% too small, and those of square-planar gold(III) up to 1.9 mm/s off, most of all where the measured one is near zero."}, "notes": ["Spin–orbit coupling is left out, which can move the gradients at and beside Au and Sn. In our tests it moved some heavy elements' by next to nothing, and Bi's in Bi₂Se₃ by over half.", "The line was fitted to shifts from −1.47 to +2.45 mm/s, so one outside that range may be further off."], "structure": {"cell": {"a": 4.387, "c": 11.122}, "sites": [["Ca", "2g", 0, 0.5, 0.2297], ["Au", "1a", 0, 0, 0], ["Au", "1b", 0.5, 0.5, 0], ["Au", "2g", 0, 0.5, 0.6492], ["Sn", "1c", 0.5, 0.5, 0.5], ["Ge", "1d", 0, 0, 0.5], ["Ge", "2g", 0, 0.5, 0.8709]], "relaxed_in": "r²SCAN", "starting_structure": "a calculated one from the Alexandria database"}, "values": {"sites": {"Au1": {"isomer_shift_mm_per_s": null, "quadrupole_splitting_mm_per_s": -0.52, "Vzz_1e21_V_per_m2": -4.93, "asymmetry": 0, "Vzz_axis": "along c"}, "Au2": {"isomer_shift_mm_per_s": null, "quadrupole_splitting_mm_per_s": -0.52, "Vzz_1e21_V_per_m2": -4.87, "asymmetry": 0, "Vzz_axis": "along c"}, "Au3": {"isomer_shift_mm_per_s": null, "quadrupole_splitting_mm_per_s": -1.26, "Vzz_1e21_V_per_m2": -11.7, "asymmetry": 0.33, "Vzz_axis": "along c (towards a neighbouring Ge)"}}}, "ground_state": {"method": "r²SCAN", "program": "dft", "energy_above_hull_meV_per_atom": 48, "magnetic_order": "none"}, "notes_on_the_results": {"notes": ["The parameters are for atoms at rest. Velocities are for the γ ray of 77.3 keV. The splitting has the sign of eQVzz, for the ground level's tabulated quadrupole moment Q of +547 mb (Stone, IAEA, INDC(NDS)-0833, 2021). A site's number counts its element's sites in the structure's order.", "At Au1 the isomer shift comes out as +2.17 mm/s.", "At Au2 the isomer shift comes out as +2.16 mm/s.", "At Au3 the isomer shift comes out as +3.68 mm/s.", "By Löwdin's projections in the DFT code, Au1's d orbitals hold 9.61 electrons, and dxy + dx²−y² − (dxz + dyz)/2 − dz² is +0.02, with z along the axis of Vzz; Au2's d orbitals hold 9.62 electrons, and dxy + dx²−y² − (dxz + dyz)/2 − dz² is +0.02, with z along the axis of Vzz; Au3's d orbitals hold 9.59 electrons, and dxy + dx²−y² − (dxz + dyz)/2 − dz² is +0.04, with z along the axis of Vzz. These counts move charge from anions to cations, so they compare only between sites with like neighbours, and to about 0.03 electron. A positive imbalance makes Vzz more positive, but uneven p orbitals, which aren't counted, often outweigh it.", "The isomer shift is against a source in Pt, from the density at the nucleus by a straight line that is fitted to the measured shifts of 12 sites. It misses those by nearly a fifth of their range, so the shift isn't given as a value."]}, "run_times": {"this_property": ["r²SCAN single point with electric field gradients (10 atoms, 1,960 k-points): 2.7 min on 4 vCPUs (Intel Xeon).", "r²SCAN single point with electric field gradients on a coarser k-mesh as a check (10 atoms, 800 k-points): 61 s on 4 vCPUs (Intel Xeon).", "r²SCAN single point (10 atoms, 384 k-points): 26 s on 4 vCPUs (AMD EPYC).", "Together these used 17 vCPU-minutes."]}}